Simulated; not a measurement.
{"formula": "C12H12CdCl2N2O2", "space_group": "P-1", "property": "point defect", "of": {"defect": "O vacancy"}, "method": {"name": "r²SCAN+rVV10 supercell at one k-point, searched from several starting structures in PBEsol, corrected for its size, and set against HSE06's band edges", "program": "VASP 6.6.1, with our DFT code for the band edges and the permittivity, and pydefect 0.10.1 for the correction", "known_error": "Seven anion vacancies' levels were 0.6 eV from measured ones on average; formation energies were 0.5 eV off for Schottky and Frenkel pairs, nearly all in halides, and a like calculation of neutral oxygen vacancies was 0.8 eV off."}, "notes": ["Charges from +2 to −2 were calculated, in a supercell of 124 atoms whose images lie 10.4 Å apart. There, at one mean-value k-point, away from Γ, VASP relaxed 13 defect structures with PBEsol, and then, with r²SCAN+rVV10, the best at each charge that the defect held. A relaxation stops, often at its first step in the second functional, once it is predicted to gain under 4 meV more in the first or 8 meV in the second, and that gain is counted. One that runs out of steps may have up to 50 meV left. The size correction (after Kumagai and Oba) uses a static permittivity of 3.9 to 5.6 by axis.", "The remaining notes are on the crystal's structure and ground state.", "The gap in r²SCAN+rVV10 is typically 20 to 30% too narrow, by our tests."], "caution": "Some of these results are doubtful; see the notes after them.", "values": {"host_band_gap_eV": 3.65, "stable_charges": [0], "transition_levels": [], "formation_energy_with_fermi_level_at_valence_band_top_eV": {"0": 0.28}, "formation_energy_with_fermi_level_in_mid_gap_eV": 0.28, "growth_for_these_energies": {"chemical_potentials_from_elements_at_0_K_eV": {"O": -2.56}, "in_equilibrium_with": ["the phases into which the crystal would decompose, in its place", "elemental C", "solid CH₄ from the Materials Project", "solid H₂O from the Materials Project", "solid Cd(NH₃)₂Cl₂ from the Materials Project", "solid NH₄Cl from the Materials Project", "solid Cd(OH)Cl from the Materials Project"]}}, "structure": {"cell": {"a": 3.853, "b": 7.893, "c": 9.94, "alpha": 84.09, "beta": 82.65, "gamma": 83.68}, "sites": [["N", "2i", 0.0152, 0.2154, 0.8044], ["H", "2i", 0.0288, 0.6018, 0.0533], ["H", "2i", 0.0793, 0.9075, 0.6972], ["H", "2i", 0.1955, 0.5969, 0.766], ["H", "2i", 0.184, 0.41, 0.3173], ["H", "2i", 0.4068, 0.6062, 0.1332], ["H", "2i", 0.3437, 0.7023, 0.5309], ["Cd", "1a", 0, 0, 0], ["C", "2i", 0.0201, 0.5129, 0.7345], ["C", "2i", 0.1206, 0.6152, 0.1507], ["C", "2i", 0.1922, 0.2409, 0.6866], ["C", "2i", 0.2687, 0.9464, 0.6127], ["C", "2i", 0.3564, 0.1147, 0.5943], ["C", "2i", 0.4128, 0.8327, 0.519], ["O", "2i", 0.2223, 0.4048, 0.6365], ["Cl", "2i", 0.4186, 0.178, 0.1001]], "relaxed_in": "r²SCAN+rVV10", "starting_structure": "a measured one from the Crystallography Open Database"}, "ground_state": {"method": "r²SCAN+rVV10", "program": "our DFT code", "energy_above_hull_meV_per_atom": 215, "magnetic_order": "none"}, "notes_on_the_results": {"notes": ["Aligned by the mean electrostatic potential, HSE06's valence-band top lies 0.42 eV below r²SCAN+rVV10's, and its conduction-band bottom 0.34 eV above r²SCAN+rVV10's, whose gap is 2.88 eV with the supercell's settings. Unless it is said below, a deep level stays put while those edges move, so its depth changes by that edge's shift.", "The defect is neutral at every Fermi level, with no level in the gap.", "At a charge of 0, one H atom nearby moves 1.3 Å towards the site, and then has 1 C at 1.09 Å, while one other H atom moves 1.3 Å towards the site, and two C have formed a bond of 1.50 Å.", "By these energies the crystal can't form from Cl₂, H₂, N₂ and O₂ at 1000 K and 1 bar (−1.20 eV for Cl, −0.71 eV for H, −1.03 eV for N and −1.10 eV for O), so, of the growths that its competing phases allow, the one that needs the least of those gases is taken, whether or not it is the best. These energies put the crystal 215 meV per atom above its competing phases of other formulas, so it is taken as level with them, which narrows the chemical potentials' range or fixes them.", "No growth is in equilibrium with so unstable a crystal. Its own atoms' chemical potentials are on average 0.22 eV higher than those that are used, and one element's may be many times that, which would shift the formation energies, but not the levels.", "Only the nearest neighbours are listed, so longer bonds may be left out. HSE06 often makes so wide a gap too narrow, by a few tenths of an eV or, in the widest, by over 2 eV, so levels may lie further from one edge or both than is given, and one just inside the true gap may be missed. The edges' error also passes into the formation energies of charged states, and of those with a shallow or localised carrier."]}, "run_times": {"this_property": ["Our DFT code, r²SCAN single point, 2 runs (31 atoms): 6 s (36 k-points) and 13 s (144 k-points) on 16 vCPUs (AMD EPYC).", "Our DFT code, r²SCAN single point with band energies, 3 runs (31 atoms, 36 k-points): from 7 s (bands at 15 k-points) to 15 s (bands at 129 k-points) on 16 vCPUs (AMD EPYC), summing to 31 s.", "Our DFT code, HSE06 single point with band energies (31 atoms, 36 k-points, bands at 2 k-points): 2.0 min on 16 vCPUs (AMD EPYC).", "Our DFT code, r²SCAN single point with band energies (31 atoms, 64 k-points, bands at 4 k-points): 9 s on 16 vCPUs (AMD EPYC).", "Our DFT code, r²SCAN DFPT Γ-point phonons, permittivity and Born charges with their ground state (31 atoms, 36 k-points, further k-points of its own for the field's response): 54 s on 16 vCPUs (AMD EPYC).", "pydefect, finite-size charge corrections, 10 runs: 2 to 3 s each on 4 vCPUs (AMD EPYC), summing to 24 s.", "Its runs, timed or not, include those on the perfect crystal, and any on an element, but not those behind its hull of competing phases."]}}